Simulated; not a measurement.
{"formula": "Li6CdTl5", "space_group": "Immm", "property": "optical response and colour of a metal", "method": {"name": "r²SCAN", "program": "dft", "known_error": "In our tests on 21 metals, its reflectance near 633 nm missed the measured one by 4 percentage points in the median, but by 19 to 28 in copper, TiN and AuAl₂, and in an earlier test by 38 in VN."}, "notes": ["The spectrum is that of independent particles, without local fields or spin–orbit coupling. The free electrons' damping isn't calculated, but taken as 0.1 eV. The transitions between bands are smeared by 0.1 eV, and their lifetimes, which would smooth peaks and dips, are left out.", "A reflectance is a flat surface's at normal incidence, and the colour is that of its mirror reflection in daylight. They and ε are means over polarisations. The film is free-standing and has that mean ε, and the sunlight is AM1.5G. The sphere is far smaller than the wavelength, and a value for a range is a mean over photon energy.", "The lowest plasmon is taken as the first energy at which ε₁ rises through zero with an ε₂ under 2, or under 5 if that zero is sharp. The strongest peak of energy loss can lie far higher. Over 8 eV ε₁ often grazes zero, so the plasmon can be many eV wide, and another zero could have counted. Its energy hasn't been tested against measurement."], "structure": {"cell": {"a": 4.861, "b": 6.773, "c": 14.553}, "sites": [["Li", "4g", 0, 0.2525, 0], ["Li", "8l", 0, 0.2493, 0.3331], ["Cd", "2b", 0, 0.5, 0.5], ["Tl", "2c", 0.5, 0.5, 0], ["Tl", "4i", 0, 0, 0.161], ["Tl", "4j", 0.5, 0, 0.3318]], "relaxed_in": "r²SCAN", "starting_structure": "a calculated one from the Alexandria database"}, "values": {"unscreened_plasma_energy_of_free_electrons_eV": 7.5, "least_unscreened_plasma_energy_over_polarisations_eV": 7.29, "polarisation_of_plasmon_and_onset": "none, as they are those of the mean ε", "lowest_plasmon_eV": 10.21, "interband_onset_eV": null, "reflectance_percent": {"450 nm": 84, "550 nm": 87, "633 nm": 90, "650 nm": 90}, "permittivity_at_633_nm": {"ε1": -25, "ε2": 7.5}, "interband_ε2": {"0.5 eV": 80, "0.75 eV": 46, "1 eV": 46, "1.25 eV": 32, "1.5 eV": 17, "2 eV": 6.4, "3 eV": 3.0, "5 eV": 3.9}, "plasmonic_quality_−ε1/ε2_at_633_nm": 3.3, "colour_CIELAB": {"L*": 95, "a*": 2, "b*": 2, "C*": 3}, "sunlight_absorbed_by_an_opaque_piece_percent": 12, "daylight_through_a_10_nm_film_percent": 32, "width_of_hyperbolic_range_eV": 0.0, "absorption_of_a_small_sphere_in_water_um2_per_um3": {"400 to 700 nm": 9.6, "700 to 1350 nm": 1.3}, "mean_interband_ε2_from_800_to_2500_nm": 41}, "ground_state": {"method": "r²SCAN", "program": "dft", "energy_above_hull_meV_per_atom": 3, "magnetic_order": "none"}, "notes_on_the_results": {"notes": ["The free electrons' plasma energy is 7.50 eV (7.3 along a, 7.8 along b and 7.4 along c). With the transitions between bands, the lowest plasmon lies at 10.21 eV, where the mean ε₁ rises through zero and ε₂, with the free electrons' part, is 0.51.", "Up to 8 eV, the mean ε₂ of the transitions between bands has a local peak of 3.9 at 5.0 eV. It is already over 1 at 0.3 eV, the lowest energy that is looked at, so no onset is given. A clear window, in which it stays under 1 just above the plasmon, is looked for only where the plasmon lies under 5 eV.", "Between 0.5 and 5 eV, a small sphere of it in water absorbs with its most prominent peak at 3.93 eV, where its cross-section for each volume is 266 μm² per μm³ and ε is −3.6 + 1.5i. The sphere's plasmon needs ε₁ near −3.5 and a small ε₂."]}, "run_times": {"this_property": ["r²SCAN single point with independent-particle optics (12 atoms, 243 k-points, 124 bands, k·p interpolation between the k-points): 2.2 min on 4 vCPUs (Intel Xeon)."]}}